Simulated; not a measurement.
{"formula": "RbNaPuBr6", "space_group": "P-31c", "property": "effective masses", "method": {"name": "r²SCAN+rVV10 without spin–orbit coupling or phonons, as the bare bands' conductivity masses, averaged over each edge's carriers at 300 K", "program": "The DFT code and BoltzTraP2 26.3.1"}, "notes": ["A carrier's mass is the harmonic mean over directions.", "The distance to the next band is the least at one k-point, among the states within 0.1 eV of the edge.", "The masses are averaged over magnetic domains.", "A density-of-states mass is that of one band with both spins which would hold as many carriers.", "The moments are held in their order, which a real crystal may have lost at 300 K. Another order, even of nearly the same energy, can halve or double a heavy mass.", "Values are capped at 50 mₑ. A heavier mass is only rough, and the interpolation's noise can make it far too light.", "In reality an actinide's 5f bands are much changed by spin–orbit coupling and by correlation, which are left out, so the figures for any edge that is made of them are only a rough guide.", "The remaining notes are on the crystal's structure and ground state.", "A partly filled 5f shell has several states in r²SCAN, and a calculation can end in one that is up to 0.1 eV per atom above the lowest, with another gap and another ranking of the magnetic orders.", "r²SCAN puts the filled 5f levels of plutonium too high and the empty ones too low, so the real gap may be much wider than r²SCAN's, as it was by 1.5 to 2 eV in our tests of three dioxides.", "r²SCAN+rVV10 can choose the wrong magnetic order, or give one to a crystal that really has none."], "caution": "Some of these results are doubtful; see the notes after them.", "structure": {"cell": {"a": 7.456, "c": 13.932}, "sites": [["Rb", "2b", 0, 0, 0], ["Na", "2c", "1/3", "2/3", 0.25], ["Pu", "2d", "2/3", "1/3", 0.25], ["Br", "12i", 0.017, 0.3812, 0.6352]], "relaxed_in": "r²SCAN+rVV10", "starting_structure": "a calculated one from the Alexandria database"}, "values": {"electron_mass_mₑ": 38, "electron_masses_by_direction_mₑ": {"in the ab plane": 26, "along c": "over 50"}, "electron_density_of_states_mass_mₑ": 13, "effective_density_of_conduction_states_at_300_K_per_cm3": 1.2e+21, "conduction_bottom_at": "M", "distance_to_the_next_conduction_band_of_its_spin_eV": 0.0, "distance_to_the_conduction_bottom_of_the_other_spin_eV": 1.13, "hole_mass_mₑ": 5.9, "hole_masses_by_direction_mₑ": {"in the ab plane": 4.6, "along c": 14}, "hole_density_of_states_mass_mₑ": 3.3, "effective_density_of_valence_states_at_300_K_per_cm3": 1.5e+20, "valence_top_at": "Γ", "distance_to_the_next_valence_band_of_its_spin_eV": 0.0, "distance_to_the_valence_top_of_the_other_spin_eV": 0.39}, "ground_state": {"method": "r²SCAN+rVV10", "program": "dft", "energy_above_hull_meV_per_atom": 27, "magnetic_order": "ferromagnetic", "kind_of_order_is_decided_in_this_method": false}, "notes_on_the_results": {"notes": ["Electrons, whose edge lies at M: 26.5 mₑ in the ab plane and 250 along c, with a harmonic mean of 37.8. Their density-of-states mass, that of one band with both spins which would hold as many carriers as all their valleys do, is 13.4 mₑ. At the edge's own wavevector, the next band of its spin lies 0.01 eV higher. Among the states within 0.1 eV of the edge, that vertical distance falls to zero. The other spin's edge lies about 1.13 eV higher.", "The gap of these bands, 1.02 eV, is well under HSE06's, 2.27, so their edges may be other states than the real ones, or have other shapes.", "The remaining notes are on the crystal's structure and ground state.", "The ground state's moments on plutonium are the spins alone, without the orbital moments that spin–orbit coupling brings. The real moments on plutonium, and their order, may be quite different, or they may vanish.", "The magnetic order is undecided, since the lowest states are too close to rank with confidence.", "A distortion to a lower symmetry strains the crystal by up to 1.5% and shifts atoms by up to 0.06 Å, which is averaged out in the structure that is given."], "on_the_method": {"known_error": "We have no test on magnets or on bands as narrow as its electrons' and holes', whose masses depend strongly on the functional, and whose real carriers often hop as small polarons."}}, "run_times": {"this_property": ["r²SCAN+rVV10 single point with band energies, 6 runs (18 atoms, 60 k-points, spin-polarised): from 42 s (bands at 1 k-point) to 8.4 min (bands at 320 k-points) on 16 vCPUs, summing to 16 min.", "BoltzTraP2, band interpolation and Boltzmann transport (18 atoms, 20 bands, 217 irreducible k-points): 4 s on 4 vCPUs (AMD EPYC).", "Together these used 4.4 vCPU-hours."]}}